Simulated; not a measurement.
{"formula": "Na4ThW4O16", "space_group": "I4_1/a", "property": "orbital make-up of the electronic states", "method": {"name": "r²SCAN, with Löwdin's projections of the states", "program": "our DFT code", "known_error": "In our tests on 61 crystals, our DFT code and VASP agreed within 0.05 eV on a centre and 1 point on a share nine times in ten, but another choice of orbitals often changes a share by 10 to 60% of itself, and typically moves a centre by 0.1 eV, or by 0.3 for an early metal's d and 0.7 for a metal's p."}, "notes": ["Our DFT code projects the states on free atoms' orbitals, made orthogonal by Löwdin's method, and our own script averages over energy, so counts and shares are approximate.", "A shell's centre is the mean energy of the middle 80% of its filled states, over all its element's atoms, and its marks are the means around their 10% and 90% points. Its count includes its share of the bonds, so a formally empty shell has one too.", "What a shell has below the lowest energy that is counted, as in the 2s bands of N, O and F, is left out, so its count can be short.", "Energies are from the valence-band top, and states are counted down to −12 eV. A shell may have gaps between its marks, so its centre is a mean and needn't be a level. Weight in a distant band can pull a mark far out, and the centre too.", "The shares of the highest filled and the lowest empty state are means over any states that are degenerate with them. Those within 0.3 eV can differ, since a flatter band nearby can outweigh that state.", "In reality the 5f states of Th are much changed by spin–orbit coupling and by correlation, which are left out, so their figures are only a rough guide.", "The rest of the states lies in shells that aren't named, such as most elements' outer s, or in no orbital, as between the atoms. Most metals' empty p shells aren't projected on, so their neighbours' counts and shares take in part of that weight.", "The d shell of Th is wide enough to take in part of the neighbours' states, so its weight in the filled states can be too high.", "The f shell of Th is empty in the free atom, so its count is mixed in from other states, and its weight in the filled states depends much on the projection.", "r²SCAN puts the empty f levels of Th too low, so their share of the lowest empty states can be too high.", "The remaining notes are on the crystal's structure and ground state.", "In a wide-gap oxide of Ti, V, Nb, Ta, Mo or W, the gap in r²SCAN is typically 0 to 15% below the measured edge of absorption, by our tests."], "values": {"filled_shells": {"Th 6d": {"electrons_per_atom": 1.3, "centre_eV": -3.2, "lower_mark_eV": -4.3, "upper_mark_eV": -1.0}, "Th 5f": {"electrons_per_atom": 0.6, "centre_eV": -1.98, "lower_mark_eV": -3.5, "upper_mark_eV": -0.5}, "W 5d": {"electrons_per_atom": 3.2, "centre_eV": -3.29, "lower_mark_eV": -4.1, "upper_mark_eV": -2.3}, "O 2p": {"electrons_per_atom": 4.8, "centre_eV": -1.73, "lower_mark_eV": -3.7, "upper_mark_eV": -0.2}}, "shares_within_0.3_eV_of_the_valence_band_top_percent": {"O 2p": 97, "the rest": 2}, "shares_within_0.3_eV_of_the_conduction_band_bottom_percent": {"W 5d": 52, "O 2p": 25, "Th 5f": 14, "Th 6d": 4, "the rest": 6}, "shares_of_the_highest_filled_state_percent": {"O 2p": 98, "the rest": 2}, "shares_of_the_lowest_empty_state_percent": {"W 5d": 55, "O 2p": 22, "Th 6d": 7, "Th 5f": 7, "the rest": 9}}, "structure": {"origin_choice": 2, "cell": {"a": 11.504, "c": 11.752}, "sites": [["Na", "16f", 0.1199, 0.0317, 0.3447], ["Th", "4a", 0, 0.25, 0.125], ["W", "16f", 0.0913, 0.0677, 0.8675], ["O", "16f", 0.0402, 0.4099, 0.7964], ["O", "16f", 0.0604, 0.3634, 0.2875], ["O", "16f", 0.0867, 0.4281, 0.0585], ["O", "16f", 0.1815, 0.4556, 0.4816]], "relaxed_in": "r²SCAN", "starting_structure": "a measured one from the Crystallography Open Database"}, "ground_state": {"method": "r²SCAN", "program": "our DFT code", "energy_above_hull_meV_per_atom": 0, "magnetic_order": "none"}, "notes_on_the_results": {"notes": ["These states are calculated without spin–orbit coupling, which would split Th 5f, Th 6d and W 5d."]}, "run_times": {"this_property": ["Our DFT code, r²SCAN single point with density of states (50 atoms, 3×3×3 k-mesh, 7×7×7 k-mesh for the density of states): 88 s on 16 vCPUs (AMD EPYC)."]}}